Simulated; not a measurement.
{"formula": "CdZnS2", "space_group": "Cm", "property": "Pockels effect", "method": {"name": "r²SCAN perturbation theory for χ⁽²⁾, the Raman tensors, the Born charges and the vibrations at Γ, in a clamped cell at 0 K and at low optical frequency", "program": "The DFT code, with our own scripts for combining those by Veithen, Gonze and Ghosez's formula", "known_error": "In our tests on ten bulk crystals with gaps over 1.5 eV in r²SCAN, a main entry was typically 16% from the measured one and 0.6 to 1.3 times it, but three or four times off against films of AlN and GaN, and other entries were rougher."}, "notes": ["r is in Voigt's notation, with x along a, y along b and z normal to both. Symmetry gives the entries that aren't listed, and all change sign in the inverted crystal.", "Each largest value is over all polarisations of the light and directions of the field. The field's sense, which isn't given, is the one that makes r positive, and its parts' signs follow that.", "A field E changes the refractive index n by −n³rE/2.", "The electrons' and the ions' parts are given for the six largest entries only.", "The remaining notes are on the crystal's structure and ground state.", "The gap in r²SCAN is typically 20 to 30% too narrow, by our tests."], "values": {"largest_r_pm_per_V": 3.04, "largest_n3r_pm_per_V": 39.7, "largest_n3r_over_the_permittivity_along_the_field_pm_per_V": 4.42, "of_the_largest_r": {"light_polarised": "at θ = 28° from z and φ = 180° from x", "field": "at θ = 32° from z and φ = 180° from x", "electrons_part_pm_per_V": 2.13, "ions_part_pm_per_V": 0.91, "clamped_permittivity_along_the_field": 8.97, "vibrations_that_give_most": [{"frequency_cm-1": 253, "part_pm_per_V": 0.38, "kinetic_energy": "71% on S and 21% on Zn"}, {"frequency_cm-1": 247, "part_pm_per_V": 0.21, "kinetic_energy": "74% on S, 14% on Zn and 12% on Cd"}, {"frequency_cm-1": 318, "part_pm_per_V": 0.11, "kinetic_energy": "93% on S"}]}, "r_pm_per_V": {"r11": -2.65, "r42": 2.33, "r23": 2.05, "r31": 1.63, "r53": 1.55, "r33": -1.37, "r51": -1.11, "r62": 1.09, "r21": 1.05, "r13": -1.02}, "electrons_parts_pm_per_V": {"r11": -1.81, "r42": 1.44, "r23": 1.46, "r31": 1.09, "r53": 1.11, "r33": -0.96}, "ions_parts_pm_per_V": {"r11": -0.84, "r42": 0.9, "r23": 0.59, "r31": 0.54, "r53": 0.44, "r33": -0.41}, "refractive_indices_for_light_polarised": {"along b": 2.337, "at θ = 86° from z and φ = 0° from x": 2.342, "at θ = 4° from z and φ = 180° from x": 2.358}}, "structure": {"cell": {"a": 13.169, "b": 3.954, "c": 6.942, "beta": 99.64}, "sites": [["Cd", "2a", 0, 0, 0], ["Cd", "2a", 0.2431, 0, 0.7322], ["Zn", "2a", 0.4918, 0, 0.4828], ["Zn", "2a", 0.7483, 0, 0.245], ["S", "2a", 0.1955, 0, 0.0718], ["S", "2a", 0.4381, 0, 0.7856], ["S", "2a", 0.6717, 0, 0.5258], ["S", "2a", 0.9286, 0, 0.3181]], "relaxed_in": "r²SCAN", "starting_structure": "a calculated one from the Alexandria database"}, "ground_state": {"method": "r²SCAN", "program": "dft", "energy_above_hull_meV_per_atom": 14, "magnetic_order": "none"}, "notes_on_the_results": {"notes": ["The electrons' response keeps r²SCAN's own gap, which is about 1.9 eV on its k-mesh, though a mesh can miss the band edges. The cell is clamped, as above its acoustic resonances, so the part that a piezoelectric strain adds is left out.", "The product n³r is largest for about the same light and field as r.", "The ratio of n³r to the clamped permittivity along the field is largest for about the same light and field as r.", "The remaining notes are on the crystal's structure and ground state.", "Another structure of this formula, one built by analogy in space group I-42d, lies 6 meV per atom below the crystal."]}, "run_times": {"this_property": ["r²SCAN DFPT Raman tensors and χ⁽²⁾ with their ground state (8 atoms, 144 k-points, 726-point k-mesh for the density and further k-points of its own for the field's response): 2.9 min on 16 vCPUs (AMD EPYC).", "r²SCAN DFPT Γ-point phonons, permittivity and Born charges with their ground state (8 atoms, 80 k-points, further k-points of its own for the field's response): 95 s on 16 vCPUs (Intel Xeon).", "Together these used 72 vCPU-minutes."]}}